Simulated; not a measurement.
{"formula": "Ba2CuAlF9", "space_group": "P2_1", "property": "Bader charges", "method": {"name": "r²SCAN+U (U = 3 eV on Cu), with Bader's analysis of the density", "program": "our DFT code", "known_error": "In our tests on over 100 crystals, our DFT code's and VASP's mean charges of an element differed by 0.01 e in the median, and by about 0.3 e at most, in perchlorates, where our DFT code's match a calculation with all the electrons."}, "notes": ["Sites are numbered by element in the order of the structure's list, and are given only where an element's atoms differ by 0.05 e or more.", "A Bader charge is not an oxidation state: in a salt it's usually smaller, and in an alloy it also counts how the atoms share the space.", "Our own script averages the atoms' charges, and gives any maximum of the density on a bond between two like atoms of a non-metal or metalloid to those atoms.", "The remaining notes are on the crystal's structure and ground state.", "In our tests on five chlorides and bromides, the gap in r²SCAN with a U was up to 1.5 eV too narrow. We have tested no fluoride, whose gap may be several eV too narrow.", "r²SCAN+U can choose the wrong magnetic order, or give one to a crystal that really has none."], "caution": "The crystal's structure or ground state is in some doubt; see the notes after the results.", "values": {"mean_charges_e": {"Ba": 1.76, "Cu": 1.43, "Al": 2.63, "F": -0.84}, "charges_of_unlike_sites_e": {"F1": -0.76, "F2": -0.86, "F3": -0.88, "F4": -0.81, "F5": -0.87, "F6": -0.88, "F7": -0.84, "F8": -0.88, "F9": -0.79}, "mean_basin_volumes_Å3": {"Ba": 23.1, "Cu": 9.0, "Al": 3.0, "F": 13.7}}, "structure": {"cell": {"a": 5.462, "b": 7.324, "c": 9.085, "beta": 91.42}, "sites": [["Ba", "2a", 0.2411, 0, 0.0579], ["Ba", "2a", 0.2451, 0.2257, 0.583], ["Cu", "2a", 0.2516, 0.5201, 0.2338], ["Al", "2a", 0.2622, 0.7064, 0.6705], ["F", "2a", 0.0133, 0.6845, 0.1725], ["F", "2a", 0.0321, 0.8895, 0.6493], ["F", "2a", 0.0221, 0.5416, 0.6737], ["F", "2a", 0.2009, 0.3569, 0.062], ["F", "2a", 0.2547, 0.6944, 0.469], ["F", "2a", 0.2848, 0.7266, 0.8626], ["F", "2a", 0.4965, 0.3856, 0.3497], ["F", "2a", 0.502, 0.0369, 0.3317], ["F", "2a", 0.4935, 0.1831, 0.8302]], "relaxed_in": "r²SCAN+U (U = 3 eV on Cu)", "starting_structure": "a calculated one from the Materials Project"}, "ground_state": {"method": "r²SCAN+U", "program": "our DFT code", "energy_above_hull_meV_per_atom": 16, "magnetic_order": "ferromagnetic", "kind_of_order_is_decided_in_this_method": false}, "notes_on_the_results": {"notes": ["The remaining notes are on the crystal's structure and ground state.", "The magnetic order is undecided, since the lowest states are too close to rank with confidence.", "The gap depends on the order: in r²SCAN+U and on the same k-points, another state, with opposed spins and no net moment, has a gap that is 0.11 eV wider."]}, "run_times": {"this_property": ["Our DFT code, r²SCAN+U single point with Bader charges (26 atoms, 120 k-points, spin-polarised): 2.7 min on 16 vCPUs (AMD EPYC)."]}}